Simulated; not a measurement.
{"formula": "PuO(CO3)", "space_group": "P6_3/mmc", "property": "magnetic ordering temperature, exchange couplings and magnons", "method": {"name": "r²SCAN+U (U = 1 eV on Pu) fit to collinear orders' energies, with a classical Monte Carlo", "program": "The DFT code and UppASD 6.0.2", "known_error": "Our tests had too few crystals with such spins to give its error."}, "notes": ["These values belong to the calculated collinear order, which may well not be the real one, and another order would have others.", "The couplings are from the energies of collinear orders, with the relaxed crystal held. 11 runs were made, in cells of up to 24 atoms. The k-meshes have 24 to 75 points. The order's distortion, which is averaged out of the structure, is left out of these runs too. It lowers the calculated order, so the model can understate that order's stability and its ordering temperature.", "The Curie–Weiss temperature is much rougher than an ordering temperature, and can have the wrong sign where couplings compete.", "With the same couplings, quantum spins S would have mean-field and Curie–Weiss temperatures (S + 1)/S times as large as these classical ones.", "With a U the couplings and magnons may still be too strong. Classical spins order too low, which can hide that in the temperature.", "The remaining notes are on the crystal's structure and ground state.", "With spin–orbit coupling a gap in r²SCAN+U is usually too narrow, so it needn't be nearer the real one than the gap without.", "r²SCAN+U can choose the wrong magnetic order, or give one to a crystal that really has none."], "caution": "Some of these results are doubtful; see the notes after them.", "values": {"neel_temperature_K": null}, "structure": {"cell": {"a": 5.003, "c": 8.261}, "sites": [["Pu", "2b", 0, 0, 0.25], ["C", "2c", "1/3", "2/3", 0.25], ["O", "2a", 0, 0, 0], ["O", "6h", 0.4811, 0.9622, 0.25]], "relaxed_in": "r²SCAN+U (U = 1 eV on Pu)", "starting_structure": "a calculated one from the Alexandria database"}, "ground_state": {"method": "r²SCAN+U", "program": "dft", "energy_above_hull_meV_per_atom": 36, "magnetic_order": "antiferromagnetic"}, "notes_on_the_results": {"notes": ["Because of the f moments of Pu, none of the figures below is given as a value.", "They are fitted to E = −Σ J e·e over pairs of unit vectors, so a positive J favours parallel spins. There are 4 couplings, out to 8.3 Å, which take in those of longer bonds. Of the couplings, 2 are too small to tell from none, and taken as none. The fit misses the energies by 0.19 meV per spin, where those energies span 36 meV per spin. The spins are Pu 4.0 μB, by the orders' net moments. Spin–orbit coupling is left out, and the functional describes the f moments of Pu badly, so what follows may be far from the truth.", "The chief couplings in meV, each with the first atom's number of such neighbours and how their spins lie: Pu–Pu +17.5 (2 at 4.13 Å, parallel), −0.16 (6 at 5.00 Å, 67% opposed).", "All of one atom's couplings add up to: Pu +35.3 meV. In such a sum each counts as positive where it favours this order. In the model, parallel spins lie 0.64 meV per spin above this order, with the structure held.", "Cooled in UppASD, the model ends in a spiral or canted state, 0.08 meV per spin below this order. That gain is 0.4% of the cooled state's energy. In that state the Pu–Pu pairs at 5.00 Å that are parallel in this order have a mean cosine of −0.50, and the Pu–Pu pairs at 5.00 Å that are opposed in this order have a mean cosine of −0.50. The gain is under twice what the fit misses its own energies by, so it doesn't show which state is really lower.", "In a classical Monte Carlo (UppASD) the cooled state orders at 18 K, against 137 K in mean field. That state isn't the collinear order that was calculated. Its couplings of over a twentieth of the strongest join the spins only into chains. The Monte Carlo's figure then rests on what little holds the order together, and on the shape of the sample that was simulated, so it isn't given as a value. Whether and where the real crystal orders would also depend on quantum fluctuations and on the anisotropy, which is left out. The Curie–Weiss temperature is +132 K for these classical spins.", "The remaining notes are on the crystal's structure and ground state.", "The ground state's moments on plutonium are the spins alone, without the orbital moments that spin–orbit coupling brings. The real moments on plutonium, and their order, may be quite different, or they may vanish.", "An order of the f orbitals strains the crystal by up to 0.3%, which is averaged out in the structure that is given."]}, "run_times": {"this_property": ["r²SCAN+U single point, 11 runs (spin-polarised): from 85 s (12 atoms, 75 k-points) to 8.8 min (24 atoms, 50 k-points) on 4 vCPUs (Intel Xeon), summing to 40 min.", "UppASD, classical Heisenberg Monte Carlo temperature scan with the model's ground state (4 spins and 16 couplings per cell, supercells of some thousands of spins): 25 s on 16 vCPUs (AMD EPYC).", "Together these used 2.8 vCPU-hours."]}}